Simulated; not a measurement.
{"subject": "Diffusion of one Ti adatom on Pd(100)", "series": ["Adatoms on Pd(100), in which the adatom changes", "Ti adatoms on metals' fcc (100) faces, in which the substrate's metal changes"], "substrate": "The cell has Pd₈₀ and one adatom, in 10.96 × 10.96 Å at 90°, and is 23.2 Å high. It was cut from the fcc crystal (a = 3.875 Å in PBEsol), with close-packed rows along x, and its lowest 32 atoms are held. The clean slab was relaxed in each semilocal method, also from one random shake, which found nothing lower by over 0.02 eV. No other reconstruction was tried, whatever the real face does.", "method": {"PBEsol": "Plane-wave PAW in the DFT code, with a cutoff of 420 eV (the middle of a smooth one), 3 × 3 k-points centred on Γ, Gaussian smearing of 0.15 eV extrapolated to zero, and a dipole correction. Sites and saddles were run without spin, unless a test of each found a lower magnetic state. Each site and saddle is converged to 0.03 eV/Å on DFT's own forces, and each saddle's DFT curvature along its path is negative or nearly zero, unless a doubt says otherwise. Forces had an SCF tolerance of 1e-6 eV an atom, which is looser than the default. Each energy had the default, and the program's search for lower electronic states. In a magnetic slab that search keeps the order of the slab's moments.", "r²SCAN+rVV10": "Converged in the same way at its own lattice constant (+0.4%), with a cutoff of 450 eV. Its points began at PBEsol's, and it had no search of its own for other sites or paths.", "RPBE": "Converged in the same way at its own lattice constant (+2.7%), with a cutoff of 420 eV. Its points began at PBEsol's, and it had no search of its own for other sites or paths.", "search": "The learned potential PET-MAD-S v1.6.0 and then PET-OMAD-S v1.0.0, corrected to this case's 12 PBEsol points, proposed the structures. From 5 unlike places it found 1 site and traced 1 path between sites, and 2 exchanges with one surface atom, of which DFT followed the lowest if it came within about 0.6 eV of the hops. Every energy here is DFT's, but which sites a saddle joins, and the stability of each point in other directions, rest on that corrected potential.", "left_out": "The energies have no zero-point or thermal part, and no spin–orbit coupling. The cell is neutral, and the surface has no defects but those named."}, "known_errors": ["Against 87 measured barriers on flat faces, mostly of metals, r²SCAN+rVV10's median error is 26% (0.08 eV), more often too high than too low, which misses our mark of 20%. Between cases that share an adatom or a substrate and differ by over 0.1 eV, it has the right order in 169 of 186 pairs, with a mean error of 47% of the mean difference. The measurements have errors too, and those of different laboratories sometimes differ severalfold. On the 67 that all three have, the median errors are 25% in r²SCAN+rVV10, 26% in PBEsol and 19% in RPBE.", "Against 26 measured adsorption energies of metal atoms, nearly all on metals, r²SCAN+rVV10's median error is 26% (0.53 eV; always guessing the measured median gives 15%), and it binds too strongly in 21. That misses our mark of 10%.", "A harder search from other starts, begun on another potential, was made for 24 random cases of this sort. It changed none of 31 barriers by over 0.03 eV, and 2 more had a value in only one of the searches. Rearranged structures are only met by chance, and it met one over 0.1 eV below the usual search's lowest in 1 of those cases. In one its lowest site was 1.6 eV (20%) higher.", "In 15 random cases on flat metals, two more layers with a finer k-mesh and more vacuum changed barriers by a mean of 0.01 eV (2% of their mean size) and at most 0.03 eV, and adsorption energies by a mean of 0.04 eV (1% or less of their mean size) and at most 0.14 eV. In 1 case the larger cell gave no barrier. In one more the two cells' lowest sites were unlike structures, 2.8 eV apart.", "In 11 random cases on flat metals, a wider cell changed barriers by a mean of 0.01 eV (3% of their mean size) and at most 0.07 eV, and adsorption energies by a mean of 0.04 eV (1% of their mean size) and at most 0.11 eV. In one more the two cells' lowest sites were unlike structures, 1.1 eV apart."], "meanings": "An adsorption energy is from the clean slab and the free atom, and is negative where the atom binds. A barrier for hopping is the highest saddle on the lowest route that was found from the adatom's lowest site to a copy of it, less that site's energy. A structure counts as rearranged, and not as a site, if an atom of the slab has left its place, or if the adatom lies over 2 Å below where it would touch the slab from above (by covalent radii). In an exchange the adatom takes a surface atom's place, and that atom becomes the adatom. Its barrier also counts from the lowest site.", "doubts": ["Some of these results are doubtful; see the notes after them."], "energies_eV": {"barrier for hopping, in the easiest direction": {"PBEsol": 1.322, "r²SCAN+rVV10": 1.344, "RPBE": 1.298}, "barrier for exchange with a surface atom": {"PBEsol": 0.472, "r²SCAN+rVV10": 0.384, "RPBE": 0.265}, "adsorption energy": {"PBEsol": -7.672, "r²SCAN+rVV10": -6.667, "RPBE": -6.397}, "adsorption energy in the rearranged structure": {"PBEsol": -8.109}}, "agreement_between_methods": ["The barrier for hopping spans 0.046 eV among these 3 methods, or 3% of their mean size.", "The adsorption energy spans 1.275 eV among these 3 methods, or 18% of their mean size.", "Of the easiest hop and exchange, exchange is lower in PBEsol, r²SCAN+rVV10 and RPBE.", "They agree on the sign of each energy that more than one of them gives."], "rates_per_second": {"about": "At 25, 100, 250 and 400 °C, for crossing one copy of that saddle from the site that its barrier counts from, by transition-state theory with no tunnelling or recrossing. Every method takes PBEsol's prefactors, which treat the adatom alone, on a held slab, as a quantum harmonic oscillator. The prefactors haven't been checked against measurements, and an error of 0.1 eV in a barrier changes a rate 49-fold at 25 °C and 5.6-fold at 400 °C.", "hopping, in the easiest direction": {"prefactor": "3.8e12, 3.8e12, 3.8e12, 3.8e12 (from vibrations of 6.0, 6.4 and 6.4 THz at the site, and 7.5 and 8.5 THz across the saddle)", "PBEsol": "1.7e-10, 5.3e-6, 7.0e-1, 4.9e2", "r²SCAN+rVV10": "7.3e-11, 2.7e-6, 4.3e-1, 3.3e2", "RPBE": "4.4e-10, 1.1e-5, 1.2e0, 7.3e2", "fastest_over_slowest": "6, 4.2, 2.8, 2.2"}, "exchange with a surface atom": {"prefactor": "3.8e12, 3.8e12, 3.8e12, 3.8e12 (assumed to be that for hopping in the easiest direction, so these rates may be tenfold off or more)", "PBEsol": "4.0e4, 1.6e6, 1.1e8, 1.1e9", "r²SCAN+rVV10": "1.2e6, 2.5e7, 7.6e8, 5.1e9", "RPBE": "1.3e8, 1.0e9, 1.1e10, 4.0e10", "fastest_over_slowest": "3.2e3, 6.2e2, 99, 35"}}, "routes_in_PBEsol": {"barrier for hopping, in the easiest direction": "Routes of this height span the whole plane. On the corrected potential one of them has 1 move, of 2.7 Å, and advances by (0.0, -2.7) Å.", "barrier for exchange with a surface atom": "On the corrected potential the Pd atom that is pushed out ends 3.5 Å from where the adatom was."}, "sites_and_saddles_in_PBEsol": {"lowest site": {"place": "a fourfold hollow", "nearest_neighbours_A": "4 Pd at 2.31", "height_over_the_clean_slab's_outermost_atom_A": 1.08, "most_displaced_atom_of_the_slab": "Pd, by 0.21 Å", "adatom's_Bader_charge_e": 1.28, "adatom's_Hirshfeld_moment_muB": 0.0, "change_in_the_work_function_eV": -0.48, "atoms_around_the_adatom_A": "Ti 0.00 0.00 0.00; Pd 1.49 -1.49 -0.96; Pd 1.49 1.49 -0.96; Pd -1.49 -1.49 -0.96; Pd -1.49 1.49 -0.96; Pd 0.00 0.00 -2.82; Pd 2.73 0.00 -2.95; Pd 0.00 -2.73 -2.95; Pd 0.00 2.73 -2.95; Pd -2.73 0.00 -2.95"}, "saddle of the hop": {"energy_over_the_lowest_site_eV": 1.322, "place": "a bridge", "nearest_neighbours_A": "2 Pd at 2.15", "height_over_the_clean_slab's_outermost_atom_A": 1.43, "most_displaced_atom_of_the_slab": "Pd, by 0.21 Å", "adatom's_Bader_charge_e": 1.21, "adatom's_Hirshfeld_moment_muB": 0.0, "change_in_the_work_function_eV": -0.72, "adatom's_rough_share_of_the_motion_along_the_path": 0.92, "atoms_around_the_adatom_A": "Ti 0.00 0.00 0.00; Pd -1.57 0.00 -1.47; Pd 1.57 0.00 -1.47; Pd 1.37 2.71 -1.35; Pd -1.37 -2.71 -1.35; Pd -1.37 2.71 -1.35; Pd 1.37 -2.71 -1.35; Pd 0.00 1.36 -3.29; Pd 0.00 -1.37 -3.29"}, "saddle of the exchange": {"energy_over_the_lowest_site_eV": 0.472, "nearest_neighbours_A": "1 Pd at 2.24, 2 Pd at 2.29, 1 Pd at 2.44, 1 Pd at 2.51", "height_over_the_clean_slab's_outermost_atom_A": 0.52, "most_displaced_atom_of_the_slab": "Pd, by 1.11 Å, with its neighbours 1 Ti at 2.24 Å", "adatom's_Bader_charge_e": 1.32, "adatom's_Hirshfeld_moment_muB": 0.0, "change_in_the_work_function_eV": -0.14, "adatom's_rough_share_of_the_motion_along_the_path": 0.44, "atoms_around_the_adatom_A": "Ti 0.00 0.00 0.00; Pd -1.58 -1.58 0.19; Pd 1.94 -1.16 -0.39; Pd -1.16 1.94 -0.38; Pd 0.37 0.36 -2.38; Pd 1.75 1.75 -0.42; Pd -2.32 0.37 -2.29; Pd 0.37 -2.32 -2.29; Pd 0.37 3.09 -2.41; Pd 3.09 0.37 -2.41; Pd -0.91 -3.91 -0.51; Pd -3.91 -0.91 -0.51; Pd -2.33 -2.33 -2.36"}, "end of the exchange": {"nearest_neighbours_A": "1 Pd at 2.39, 1 Pd at 2.56, 2 Pd at 2.59, 1 Pd at 2.61, 2 Pd at 2.63, 2 Pd at 2.82", "height_over_the_clean_slab's_outermost_atom_A": -0.13, "most_displaced_atom_of_the_slab": "Pd, by 2.29 Å, with its neighbours 1 Ti at 2.39, 2 Pd at 2.62 Å", "place": "in the place of the atom that it pushed out", "adatom's_Bader_charge_e": 1.45, "adatom's_Hirshfeld_moment_muB": 0.0, "change_in_the_work_function_eV": -0.23, "atoms_around_the_adatom_A": "Ti 0.00 0.00 0.00; Pd -1.14 -1.14 1.76; Pd -1.36 -1.36 -1.70; Pd -1.37 1.35 -1.74; Pd 1.35 -1.37 -1.74; Pd 1.36 1.36 -1.76; Pd 0.00 2.63 0.18; Pd 2.63 0.00 0.18; Pd -2.82 0.06 0.15; Pd 0.06 -2.82 0.15; Pd -0.01 -0.01 -3.70; Pd -2.74 -2.74 0.19; Pd 2.74 2.74 0.15; Pd 2.77 -2.76 0.15; Pd -2.76 2.77 0.15"}}, "clean_surface": {"work_function_eV": {"PBEsol": 5.24, "r²SCAN+rVV10": 5.14, "RPBE": 4.89}, "top_layer's_d_band_centre_from_the_Fermi_level_eV": {"PBEsol": {"Pd": -1.73}}, "largest_Hirshfeld_moment_of_an_atom_muB": {"PBEsol": 0.0, "r²SCAN+rVV10": 0.47, "RPBE": 0.32}}, "free_atom": {"moment_muB": {"PBEsol": 4.0, "r²SCAN+rVV10": 4.0, "RPBE": 3.7}, "note": "Each is that method's lowest state, while the real atom has 2 unpaired electrons (by ASE's table)."}, "notes_on_the_results": {"doubts": ["The search met a structure in which the atom has gone beneath the surface, or displaced or reacted with its atoms, and which is 0.44 eV lower in PBEsol. So any barriers are those of a metastable adatom. In PBEsol that structure is the exchange's end.", "For the lowest site, saddle of the hop and saddle of the exchange, the program warned in RPBE that it couldn't confirm the electronic state as the lowest.", "The clean slab is magnetic in r²SCAN+rVV10 (up to 0.47 μB on an atom) and RPBE (up to 0.32 μB on an atom), but not in PBEsol. That magnetism may be an error of the functional, which its values then carry."]}, "run_times": ["r²SCAN+rVV10 relaxation of a bulk metal in the DFT code (1 atoms): 9 s on 8 vCPUs (AMD EPYC).", "r²SCAN+rVV10 relaxation of a clean slab (80 atoms): 1,175 s on 16 vCPUs (AMD EPYC).", "PBEsol relaxation of a bulk metal in the DFT code (1 atoms): 7 s on 8 vCPUs (AMD EPYC).", "PBEsol relaxation of a clean slab, 2 runs (80 atoms): 53 to 284 s each on 16 vCPUs (AMD EPYC).", "search for sites and paths on the learned potential PET-MAD-S v1.6.0 (81 atoms): 187 s on 8 vCPUs (AMD EPYC).", "PBEsol single points that steer the search in the DFT code, 2 runs (81 atoms): 16 to 20 s each on one H100.", "search for sites and paths on the learned potential PET-OMAD-S v1.0.0, corrected to the DFT points so far, 2 runs (81 atoms): 173 to 182 s each on 8 vCPUs (AMD EPYC, Intel Xeon).", "PBEsol points that settle a minimum, and its search for lower states, in the DFT code, 2 runs (81 atoms): 31 to 33 s each on one H100.", "PBEsol points that settle a saddle, and its search for lower states, in the DFT code, 2 runs (81 atoms): 35 to 55 s each on one H100.", "PBEsol single point of a clean slab, with the search for lower states, in the DFT code (80 atoms): 264 s on 16 vCPUs (AMD EPYC).", "PBEsol states of a free atom in the DFT code (1 atoms): 24 s on 8 vCPUs (AMD EPYC).", "PBEsol single points for the adatom's vibrations in the DFT code, 2 runs (81 atoms): 21 to 25 s each on one H100.", "r²SCAN+rVV10 single point of a clean slab, with the search for lower states, in the DFT code (80 atoms): 378 s on 16 vCPUs (AMD EPYC).", "r²SCAN+rVV10 states of a free atom in the DFT code (1 atoms): 146 s on 8 vCPUs (AMD EPYC).", "r²SCAN+rVV10 points that settle a minimum, and its search for lower states, in the DFT code (81 atoms): 54 s on one H100.", "r²SCAN+rVV10 points that settle a saddle, and its search for lower states, in the DFT code, 2 runs (81 atoms): 51 to 80 s each on one H100.", "RPBE relaxation of a bulk metal in the DFT code (1 atoms): 12 s on 8 vCPUs (AMD EPYC).", "RPBE relaxation of a clean slab, 2 runs (80 atoms): 61 to 484 s each on 16 vCPUs (AMD EPYC).", "RPBE single point of a clean slab, with the search for lower states, in the DFT code (80 atoms): 442 s on 16 vCPUs (AMD EPYC).", "RPBE states of a free atom in the DFT code (1 atoms): 65 s on 8 vCPUs (AMD EPYC).", "RPBE points that settle a minimum, and its search for lower states, in the DFT code (81 atoms): 57 s on one H100.", "RPBE points that settle a saddle, and its search for lower states, in the DFT code, 2 runs (81 atoms): 60 to 67 s each on one H100."]}